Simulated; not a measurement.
{"formula": "Ti5Zn2In", "space_group": "I4/mmm", "property": "magnetic moments under pressure", "method": {"name": "r²SCAN, from cells of slightly less and more volume with the shape and atoms relaxed, at 0 K", "program": "dft", "known_error": "In our tests of r²SCAN on three strongly magnetic metals, the net moment's fall with pressure was within 12% of the measured one in two of them, but three times too small in YFe₂, and in 29 crystals whose d ln m/d ln V was 1 or more, another meta-GGA found no magnetic order in half, and typically differed by a factor of two in the rest."}, "notes": ["The remaining notes are on the crystal's structure and ground state.", "r²SCAN can give a metal moments that are too large, or that the real one lacks, and can choose the wrong order."], "caution": "The crystal's structure or ground state is in some doubt; see the notes after the results.", "structure": {"cell": {"a": 4.065, "c": 16.299}, "sites": [["Ti", "2a", 0, 0, 0], ["Ti", "8g", 0, 0.5, 0.1338], ["Zn", "4e", 0, 0, 0.2507], ["In", "2b", 0, 0, 0.5]], "relaxed_in": "r²SCAN", "starting_structure": "a calculated one from the Alexandria database"}, "values": {"log_moment_slope_with_log_volume": 1.9, "hydrostatic_bulk_modulus_GPa": 110}, "ground_state": {"method": "r²SCAN", "program": "dft", "energy_above_hull_meV_per_atom": 15, "magnetic_order": "antiferromagnetic", "kind_of_order_is_decided_in_this_method": false}, "notes_on_the_results": {"notes": ["With 2% less and more volume (steps of 0.02 in ln V), and the shape and atoms relaxed, in the same magnetic order, the pressure changes by +2.29 and −2.10 GPa, which is a bulk modulus of 110 GPa. Each 1% of volume changes a by 0.29% and c by 0.42%.", "The integral of the spin density's size, which is 0.52 μB per atom, changes by −3.83% when squeezed and by +3.76% when stretched, so d ln m/d ln V is 1.90.", "The remaining notes are on the crystal's structure and ground state.", "The magnetic order is undecided, since the lowest states are too close to rank with confidence."]}, "run_times": {"this_property": ["r²SCAN relaxation in a fixed cell, 5 runs (16 atoms, 324 k-points, spin-polarised): from 15 s (1 step) to 33 s (3 steps) on 16 vCPUs (AMD EPYC), summing to 1.8 min."]}}